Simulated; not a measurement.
{"formula": "Sr4AgZn2", "space_group": "I4/mmm", "property": "electric field gradients and quadrupole couplings", "method": {"name": "r²SCAN", "program": "dft", "known_error": "These runs use the DFT code's usual PAW data, as the ground state did."}, "notes": ["The gradients are for atoms at rest. Vzz is the tensor's principal value of largest size. A coupling is the size of eQVzz/h, for the isotope's tabulated quadrupole moment Q (Stone, IAEA, INDC(NDS)-0833, 2021).", "The gradients are those of the magnetic state, whose order, uneven filling of the orbitals or slight distortion can give a site a gradient or an asymmetry that the structure's symmetry forbids. Where it makes a site's atoms differ, the largest is given. An NQR line leaves out the hyperfine field of that order, which would split it."], "caution": "Some of these results are doubtful; see the notes after them.", "structure": {"cell": {"a": 7.838, "c": 7.73}, "sites": [["Sr", "8f", 0.25, 0.25, 0.25], ["Ag", "2a", 0, 0, 0], ["Zn", "4c", 0, 0.5, 0]], "relaxed_in": "r²SCAN", "starting_structure": "a calculated one from the Alexandria database"}, "values": {"sites": {"Sr": {"Vzz_1e21_V_per_m2": 4.43, "asymmetry": 0.18, "isotope": "87Sr", "quadrupole_coupling_size_MHz": 32.7, "highest_NQR_line_MHz": 5.43}, "Ag": {"Vzz_1e21_V_per_m2": 5.11, "asymmetry": 0.0}, "Zn": {"Vzz_1e21_V_per_m2": -1.17, "asymmetry": 0.34, "Vzz_axis": "at right angles to c", "isotope": "67Zn", "quadrupole_coupling_size_MHz": 3.45, "highest_NQR_line_MHz": 1.01}}}, "ground_state": {"method": "r²SCAN", "program": "dft", "energy_above_hull_meV_per_atom": 74, "magnetic_order": "antiferromagnetic"}, "notes_on_the_results": {"notes": ["At Zn, a coarser mesh of k-points changes the gradient by 6%.", "At Sr and Ag, a coarser mesh of k-points may change the gradient by up to a quarter, or by 0.04 × 10²¹ V/m² where it is small.", "The remaining notes are on the crystal's structure and ground state.", "Only some starts reach its moments, and DFT often gives such a metal moments that the real one lacks, so this one's may not be real."]}, "run_times": {"this_property": ["r²SCAN single point with electric field gradients (14 atoms, 384 k-points, spin-polarised): 5.9 min on 4 vCPUs (Intel Xeon).", "r²SCAN single point with electric field gradients on a coarser k-mesh as a check (14 atoms, 200 k-points, spin-polarised): 3.3 min on 4 vCPUs (Intel Xeon).", "Together these used 37 vCPU-minutes."]}}